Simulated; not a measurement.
{"formula": "BaPd2As2", "space_group": "I4/mmm", "property": "relaxed structure and ground state", "method": {"name": "r²SCAN+D3", "program": "dft", "in_general": "The crystal is relaxed with density functional theory in a plane-wave PAW code, using r²SCAN+D3, with spin. That is r²SCAN, a meta-GGA functional, with the D3(BJ) correction for dispersion forces. DFT starts from a learned potential's guess (PET-MAD or PET-OMat) where that lies near the starting structure, and from the starting structure too where the guess goes far. A few collinear magnetic orders are tried wherever a moment survives, and the relaxation keeps the starting symmetry unless such an order lowers it. All this is at 0 K, for perfectly ordered crystals, without zero-point energy, spin–orbit coupling or a Hubbard U. D3 adds an attraction between pairs of atoms, whose strength goes by their elements and their numbers of neighbours. It is used with Becke–Johnson damping and without its three-body term. D4 has one, but its pair terms differ too, since they depend on charges and have other fitted numbers. In the binding between layers, chains or molecules, that difference outweighed the triples in about half of 38 crystals that we compared. For some elements the pairs' strength can change abruptly with the number of neighbours, which put steps of up to 75 meV per atom in the energies of their measured crystals as we scaled the cells. Such steps turned up with Cr, Mn, Fe, Co, Ni, Ge, Mo, Tc, Ru, Pd, In, Sn, W, Re, Tl and Pb, though seldom with some of them."}, "notes": ["The dispersion term of r²SCAN+D3 can change abruptly with an atom's number of neighbours. As we scaled measured crystals' cells, this put steps of up to 2 meV per atom in the energies of some with Pd. We didn't check this crystal or its elements' references for such a step. One could make its cell and energy wrong."], "structure": {"cell": {"a": 4.481, "c": 10.362}, "sites": [["Ba", "2a", 0, 0, 0], ["Pd", "4d", 0, 0.5, 0.25], ["As", "4e", 0, 0, 0.3714]], "relaxed_in": "r²SCAN+D3", "starting_structure": "a calculated one from the Materials Project", "before_relaxation": {"space_group": "I4/mmm", "cell": {"a": 4.531, "c": 10.696}, "sites": [["Ba", "2a", 0, 0, 0], ["Pd", "4d", 0, 0.5, 0.25], ["As", "4e", 0, 0, 0.3681]]}}, "values": {"volume_Å3_per_atom": 20.81, "density_g_per_cm3": 7.98, "formation_energy_eV_per_atom": -0.84, "band_gap_eV": 0.0, "magnetic_order": "none"}, "notes_on_the_results": {"notes": ["Relaxed BaPd₂As₂: space group I4/mmm, 5 atoms in the primitive cell, 20.81 Å³ per atom, 7.98 g/cm³", "Neighbours: Ba has 8 Pd at 3.43 Å and 8 As at 3.44 Å [2 more As at 3.85 Å]. Pd has 4 As at 2.57 Å, 4 Pd at 3.17 Å and 4 Ba at 3.43 Å [PdAs₄ tetrahedron, angles 104 to 121°]. As has 4 Pd at 2.57 Å, 1 As at 2.66 Å and 4 Ba at 3.44 Å.", "Formation energy: −0.840 eV per atom, from bcc Ba (space group Im-3m), fcc Pd (space group Fm-3m, ferromagnetic in r²SCAN+D3, unlike the real metal; the moments lower it by about 10 meV per atom) and grey As (space group R-3m).", "Magnetism: no moments. No lower state came from starting with parallel spins.", "Band gap (r²SCAN+D3): none, so it is a metal. The density of states at the Fermi level, averaged over about 0.1 eV, is 0.42 per eV per atom."]}, "run_times": {"this_calculation": ["The learned potential PET-MAD, first guess at the structure, which DFT may not use (5 atoms): 16 s on 4 vCPUs (Intel Xeon).", "r²SCAN+D3 single point, 5 runs (5 atoms): from 6 s (75 k-points, spin-polarised) to 14 s (864 k-points) on 4 vCPUs, summing to 46 s.", "r²SCAN+D3 relaxation (5 atoms, 400 k-points, 5 steps): 15 s on 4 vCPUs (Intel Xeon).", "r²SCAN+D3 single point with band energies (5 atoms, 432 k-points, bands at 199 k-points): 25 s on 4 vCPUs (Intel Xeon).", "s-dftd3, D3 dispersion energies at several volumes (5 atoms): 1 s on 4 vCPUs (Intel Xeon).", "Together these used 6.9 vCPU-minutes."]}}